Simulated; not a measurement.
{"what": "The passage of one Mg atom through monolayer 1H-TaS₂ with one S vacancy in the upper face.", "series": ["Metals through monolayer 1H-TaS₂ with one S vacancy in the upper face (the metal changes)", "Mg through openings in monolayer 1H-TaS₂ (the opening changes)", "Mg through sheets with one chalcogen vacancy in the upper face (the sheet changes)"], "method": "Plane-wave PAW DFT in our DFT code, with a smooth cutoff about 330 eV, Gaussian smearing of 0.1 eV, a dipole correction and a search for lower electronic states at each minimum and top. Structures, and every value that names no other method, are from rev-vdW-DF2 on a shifted 2×2 k-mesh, at its own lattice constant. The values of r²SCAN+rVV10, RPBE are single points at those structures, and not their own minima or saddles. RPBE has no dispersion. In our tests r²SCAN+rVV10 made cells of this sheet magnetic with no guest, which is probably false and makes that method's values noisy. Each value under energies includes the change that rev-vdW-DF2 gave on a shifted 4×4 k-mesh. The periodic cell is neutral, with one guest, and the sheet free-standing, with no substrate, metal film or field. Energies are static, with no zero-point or thermal terms, and with collinear spin and no spin–orbit coupling.", "search": "The learned potential PET-MAD-S 1.6 proposed the structures: it dropped the atom on up to ten spots of each face (or of one, where they're alike) and put it at 16 random places in the sheet, all within 2.5 Å of the defect's middle, and relaxed 15 ways through, of which 3 had their minima relaxed in DFT. The minima and tops given here were then relaxed in rev-vdW-DF2, with every atom free and the cell fixed, the tops by a climbing elastic band. The atom was also dropped into the widest channel in rev-vdW-DF2 itself. The path is the lowest over all those hops, which may be joined through copies by symmetry. Hops that looked far lower than the highest weren't climbed. No path was tried on which the atom stays behind in place of one of the sheet's, so a lower route may exist.", "lab_check": "The barriers are unchecked, as we found no measured one for a metal's passage through a known opening. Against related measurements, mostly on supported sheets or bulk crystals, r²SCAN+rVV10 missed two of our marks. Taking a top under the free atom's energy plus 0.3 eV as passable, it gave 4 of 5 reported outcomes (3 of them inferred with DFT's help), but not the only one that was blocked, Au at bilayer silica. For K on graphene it gave a binding 46% (0.46 eV) stronger, and a height just over 7% lower, than those on graphite, against marks of 25% and 7%. It met our marks on 6 bond lengths in graphene's holes (1.2% off on average; 4 are EXAFS fits of N-doped carbon powders) and on adatoms' sites and magnetism (5 of 6 right, but not Co's site).", "known_errors": "The search can miss a lower path or minimum. A second one, with other random starts and twice the effort, moved 5 of 58 random cases' barriers by over 0.1 eV: one down by 0.4 eV (53%), and four up by 8 to 14%. Another learned potential led DFT to a barrier over 0.1 eV lower in 2 of 27 (by 4 to 5%), and to such a deeper minimum in 1 of 28 (by 7% of its binding). Cells about twice as large moved 10 barriers by 0.05 eV on average (1.5% of their mean, but 45% of the smallest), and their binding energies by up to 7%, though the cases that depend most on the k-mesh weren't among them. In 4 cases VASP, on the same structures, differed by up to 0.02 eV in the barrier (at most 8%) and up to 0.13 eV in the binding energy (29% of that one).", "definitions": "A minimum counts if the guest has pulled none of the sheet's atoms from its place and lies within 3.3 Å of the defect's axis, or else only where no other was found. A landing is the lowest such one that an atom dropped from that side relaxed into, which can lie within the sheet, or at which the proposed paths stopped at over 2.1 Å from the middle on that side, if the way from there has the same top. A barrier is the path's top over that landing, so it leaves out the energy to get away again afterwards. The binding energy is the free atom's and the empty sheet's, less that of the deepest minimum that counts, which needn't lie on the path. A height is over the sheet's middle plane, as that lies about the atom. The solid metal is hcp Mg.", "empty_sheet": {"cell": "Ta16S31", "unstrained_lattice_constant_A": 3.325, "faces_are_alike": false, "widest_straight_channel_radius_to_the_nuclei_A": 1.9, "cell_moment_muB": {"rev-vdW-DF2": 0.0, "r²SCAN+rVV10": 0.07, "RPBE": 0.0}, "work_function_of_the_upper_face_eV": 5.92, "about": "This is the lowest form that was found from starts near the plain cut. One whose atoms have hopped to other sites could be lower.", "largest_move_as_the_opening_relaxed_A": 0.66}, "free_atom_moment_muB": {"rev-vdW-DF2": 0.0, "r²SCAN+rVV10": 0.0, "RPBE": 0.0}, "energies": {"barrier_from_above_eV": {"rev-vdW-DF2": 2.75, "r²SCAN+rVV10": 2.63, "RPBE": 2.61}, "barrier_from_below_eV": {"rev-vdW-DF2": 2.45, "r²SCAN+rVV10": 2.42, "RPBE": 2.23}, "binding_energy_eV": {"rev-vdW-DF2": 1.94, "r²SCAN+rVV10": 2.22, "RPBE": 1.66}, "top_over_the_free_atom_eV": {"rev-vdW-DF2": 0.81, "r²SCAN+rVV10": 0.41, "RPBE": 0.95}, "deepest_minimum_over_the_solid_metal_eV": {"rev-vdW-DF2": -0.58}, "top_over_the_solid_metal_eV": {"rev-vdW-DF2": 2.18}, "deepest_minimum_over_an_adatom_on_the_perfect_sheet_eV": {"rev-vdW-DF2": 0.56, "r²SCAN+rVV10": 0.45, "RPBE": 0.39}, "top_over_an_adatom_on_the_perfect_sheet_eV": {"rev-vdW-DF2": 3.31, "r²SCAN+rVV10": 3.08, "RPBE": 3.0}}, "agreement": {"barrier_from_above": "The 3 functionals span 0.14 eV (5% of rev-vdW-DF2's value), and agree on the sign.", "binding_energy": "The 3 functionals span 0.56 eV (29% of rev-vdW-DF2's value), and agree on the sign.", "top_over_the_free_atom": "The 3 functionals span 0.54 eV (67% of rev-vdW-DF2's value), and agree on the sign."}, "rates": {"about": "log₁₀ of the passages a second of an atom at the upper landing, by Arrhenius's law with an assumed, and not calculated, attempt frequency of 10¹³ per second. It leaves out getting away on the far side, and the atom's leaving by easier ways.", "at_100_C": {"rev-vdW-DF2": -24.1, "r²SCAN+rVV10": -22.5, "RPBE": -22.3, "spread_in_decades": 1.9}, "at_400_C": {"rev-vdW-DF2": -7.6, "r²SCAN+rVV10": -6.7, "RPBE": -6.5, "spread_in_decades": 1.0}}, "landing_from_above": {"height_A": 2.28, "nearest_neighbours_A": {"S": [2.56, 2.56], "Ta": [2.92, 2.92]}, "guest_hirshfeld_moment_muB": 0.0, "guest_bader_charge_e": 1.26, "largest_move_of_a_sheet_atom_A": 0.65, "cell_moment_muB": {"rev-vdW-DF2": 0.0, "r²SCAN+rVV10": 0.05, "RPBE": 0.0}, "work_function_of_the_upper_face_eV": 5.41}, "landing_from_below": {"height_A": -2.83, "nearest_neighbours_A": {"S": [2.39, 2.39, 2.42]}, "guest_hirshfeld_moment_muB": 0.0, "guest_bader_charge_e": 1.49, "largest_move_of_a_sheet_atom_A": 0.19, "cell_moment_muB": {"rev-vdW-DF2": 0.0, "r²SCAN+rVV10": 0.15, "RPBE": 0.0}, "work_function_of_the_upper_face_eV": 5.86}, "top_of_the_path": {"height_A": 0.04, "nearest_neighbours_A": {"S": [2.33, 2.36, 2.43, 2.52], "Ta": [3.04, 3.12, 3.31]}, "guest_hirshfeld_moment_muB": 0.0, "guest_bader_charge_e": 1.61, "sheet_bonds_opened": ["S–Ta from 2.38 to 4.95 Å", "S–Ta from 2.42 to 4.39 Å", "S–Ta from 2.50 to 3.48 Å", "S–Ta from 2.50 to 4.73 Å"], "sheet_bonds_made": ["S–Ta from 3.88 to 2.45 Å", "S–Ta from 5.07 to 2.63 Å"], "largest_move_of_a_sheet_atom_A": 2.53, "cell_moment_muB": {"rev-vdW-DF2": 0.0, "r²SCAN+rVV10": 0.0, "RPBE": 0.0}, "work_function_of_the_upper_face_eV": 5.61, "energy_of_bending_the_sheet_alone_eV": 4.07}, "path": {"about": "From above to below, in rev-vdW-DF2, without the finer mesh. Energies count from the landing from above, and the images' include the smearing's entropy.", "steps": [{"minimum_eV": 0.0, "height_A": 2.28, "nearest_neighbours_A": {"S": [2.56, 2.56], "Ta": [2.92, 2.92]}}, {"hop": "not climbed, as it looked far lower than the highest"}, {"minimum_eV": 0.37, "height_A": 3.0, "nearest_neighbours_A": {"S": [2.44, 2.44, 2.44], "Ta": [3.09]}}, {"hop": "climbed", "top_eV": 2.78, "images_height_A": [3.0, 2.03, 1.82, 1.51, 0.04, -1.35, -1.9, -2.2, -2.83], "images_eV": [0.36, 0.58, 1.4, 2.42, 2.78, 2.66, 2.47, 1.56, 0.34], "images_cell_moment_muB": [0.6, 0.0, 0.0, 0.0, 0.0, 0.0, 0.0, 0.0, 0.0]}, {"minimum_eV": 0.32, "height_A": -2.83, "nearest_neighbours_A": {"S": [2.39, 2.39, 2.42]}}], "crosses_this_far_from_the_axis_A": 1.8, "higher_paths_tops_eV": [2.8, 2.8]}, "structures": {"about": "Cartesian positions in Å, from rev-vdW-DF2, of the guest and of 24 of the sheet's atoms about its way.", "cell": [[13.302, 0.0, 0.0], [-6.651, 11.52, 0.0], [0.0, 0.0, 17.0]], "empty": ["Ta -1.92 1.11 -0.05", "S 0.00 0.00 -0.91", "S -1.64 2.89 1.57", "S -1.68 2.93 -1.62", "Ta 1.60 -4.81 0.00", "Ta 0.00 -2.22 -0.06", "S 1.67 -2.86 1.57", "S 1.70 -2.92 -1.63", "Ta 1.93 1.11 -0.06", "S 3.31 -0.02 1.57", "S 3.38 -0.01 -1.63", "Ta 0.00 3.83 -0.02", "S 1.64 2.88 1.57", "S 1.68 2.93 -1.63", "Ta 3.33 -1.92 -0.02", "Ta 4.97 1.02 0.00", "Ta 3.36 3.80 0.00", "S 5.00 2.89 1.59", "S 5.01 2.90 -1.59", "S -3.32 -0.02 1.57", "S -3.37 -0.01 -1.62", "Ta -3.32 -1.92 -0.02", "S -1.67 -2.86 1.57", "S -1.70 -2.92 -1.63"], "landing_from_above": ["Mg 0.83 -0.48 2.22", "Ta -1.73 1.00 -0.08", "S -0.04 0.02 -1.56", "S -1.61 2.82 1.57", "S -1.68 2.90 -1.60", "Ta 1.63 -4.77 0.03", "Ta 0.02 -1.97 -0.16", "S 1.64 -2.82 1.59", "S 1.70 -2.91 -1.61", "Ta 1.72 0.97 -0.16", "S 3.27 -0.01 1.59", "S 3.37 -0.01 -1.61", "Ta -0.01 3.83 -0.02", "S 1.61 2.80 1.53", "S 1.65 2.92 -1.63", "Ta 3.32 -1.92 -0.02", "Ta 4.95 0.97 0.03", "Ta 3.31 3.79 0.01", "S 4.98 2.89 1.60", "S 5.00 2.88 -1.53", "S -3.25 -0.02 1.57", "S -3.35 0.00 -1.60", "Ta -3.32 -1.91 -0.02", "S -1.62 -2.79 1.53", "S -1.70 -2.89 -1.63"], "landing_from_below": ["Mg 1.48 -0.85 -2.80", "Ta -1.89 1.09 0.00", "S -0.02 0.01 -1.09", "S -1.63 2.88 1.60", "S -1.66 2.91 -1.61", "Ta 1.62 -4.80 -0.01", "Ta -0.04 -2.19 0.03", "S 1.69 -2.84 1.57", "S 1.69 -2.93 -1.65", "Ta 1.87 1.13 0.02", "S 3.31 -0.03 1.56", "S 3.39 0.01 -1.65", "Ta 0.00 3.85 -0.01", "S 1.65 2.90 1.60", "S 1.66 2.91 -1.61", "Ta 3.36 -1.94 -0.04", "Ta 4.97 0.99 -0.01", "Ta 3.33 3.80 -0.01", "S 5.00 2.89 1.55", "S 5.01 2.90 -1.58", "S -3.32 -0.02 1.60", "S -3.35 -0.02 -1.61", "Ta -3.34 -1.92 0.00", "S -1.69 -2.88 1.61", "S -1.69 -2.89 -1.61"], "top_of_the_path": ["Mg 1.71 0.41 -0.24", "Ta -2.04 0.99 0.00", "S -0.17 -0.07 1.05", "S -1.53 2.91 1.33", "S -1.93 2.69 -1.80", "Ta 1.63 -4.85 0.11", "Ta -0.04 -2.33 0.34", "S 1.73 -2.99 1.81", "S 1.66 -2.70 -1.36", "Ta 2.70 2.90 -1.68", "S 3.36 -0.08 1.48", "S 3.31 0.57 -1.97", "Ta -0.19 3.91 -0.63", "S 1.71 2.82 0.52", "S 0.82 3.21 -2.91", "Ta 3.48 -2.12 0.24", "Ta 5.11 0.88 -0.01", "Ta 3.83 3.99 0.66", "S 5.21 2.61 1.87", "S 5.13 2.92 -1.39", "S -3.41 -0.09 1.63", "S -3.38 -0.16 -1.61", "Ta -3.39 -2.04 0.05", "S -1.80 -3.01 1.79", "S -1.63 -2.94 -1.43"]}, "run_times": ["relaxation with rev-vdW-DF2 in our DFT code (3 atoms): 9 s on 8 vCPUs (AMD EPYC).", "starting structures, relaxed by the learned potential PET-MAD-S 1.6 (47 atoms): 53 s on 4 vCPUs (AMD EPYC).", "rev-vdW-DF2 relaxations in our DFT code, with searches for lower electronic states, 23 runs (47 to 48 atoms): 70 to 487 s each on 16 vCPUs (AMD EPYC, AMD EPYC 9755, Intel Xeon).", "a search for resting places and paths, by the learned potential PET-MAD-S 1.6 (48 atoms): 731 s on 8 vCPUs (Intel Xeon).", "rev-vdW-DF2 climbing elastic band in our DFT code, with a search for lower electronic states at its top, 2 runs (48 atoms): 811 to 3,184 s each on 16 vCPUs (Intel Xeon).", "single points in our DFT code, with searches for lower electronic states, by rev-vdW-DF2, r²SCAN+rVV10, RPBE, 5 runs (1 to 48 atoms): 27 to 1,922 s each on 16 vCPUs (AMD EPYC, Intel Xeon).", "single points in our DFT code, with searches for lower electronic states, by rev-vdW-DF2 (47 atoms): 171 s on 16 vCPUs (Intel Xeon).", "rev-vdW-DF2 relaxation of the solid metal in our DFT code (2 atoms): 11 s on 8 vCPUs (Intel Xeon)."]}